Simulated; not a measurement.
{"formula": "LiInSiO4", "space_group": "Pnma", "property": "Seebeck coefficient against doping and temperature", "of": {"carriers": "holes"}, "method": {"name": "Boltzmann equation at a constant relaxation time, on HSE06's bands with spin–orbit coupling, as our own script fitted them to its levels and r²SCAN's", "program": "The DFT code and BoltzTraP2 26.3.1", "known_error": "In our only tests with gaps over 1 eV in r²SCAN, on three oxides and TiCoSb, whose gaps reach 2.2 eV, it fell short of all 14 measured coefficients, typically by a third. Our checks add no k-points between the lines that a note describes, so a value can occasionally be off by several times what they show, above all where many bands cross near an edge, as in a supercell."}, "notes": ["Each mass is that of one parabolic band with as many holes and the same conductivity or Seebeck coefficient.", "The values without an axis are for grains of all orientations side by side.", "While one sign of carrier conducts, the coefficient depends on how the relaxation time changes with energy, and not on its length. The second set of values has scattering in proportion to the density of states, which in doped crystals missed measurements by more, nearly always falling short, and sometimes had the wrong sign.", "Doping only moves the Fermi level in the static crystal's bands, which is crude at 10²¹ per cm³. Phonon drag and polarons are left out, and whether the crystal can be so doped or so heated isn't calculated.", "The remaining notes are on the crystal's structure and ground state.", "The gap in r²SCAN is typically 20 to 30% too narrow, by our tests."], "caution": "Some of these results are doubtful; see the notes after them.", "structure": {"cell": {"a": 10.493, "b": 6.073, "c": 4.846}, "sites": [["Li", "4a", 0, 0, 0], ["In", "4c", 0.2246, 0.25, 0.4768], ["Si", "4c", 0.4119, 0.25, 0.922], ["O", "4c", 0.0543, 0.25, 0.7079], ["O", "4c", 0.4031, 0.25, 0.2531], ["O", "8d", 0.1626, 0.5414, 0.2703]], "relaxed_in": "r²SCAN", "starting_structure": "a measured one from the Crystallography Open Database"}, "values": {"net_doping_per_cm3": [1e+18, 1e+19, 1e+20, 1e+21], "seebeck_coefficient_microvolt_per_K": {"300 K": [744, 546, 348, 157], "600 K": [810, 611, 413, 216], "900 K": [847, 648, 450, 252]}, "seebeck_coefficient_with_scattering_by_density_of_states_microvolt_per_K": {"300 K": [693, 495, 299, 118], "600 K": [776, 578, 380, 187], "900 K": [820, 621, 423, 227]}, "seebeck_coefficient_by_axis_microvolt_per_K": {"a": {"300 K": [739, 541, 345, 161], "600 K": [816, 617, 419, 224], "900 K": [863, 665, 467, 271]}, "b": {"300 K": [751, 553, 354, 160], "600 K": [809, 610, 412, 214], "900 K": [839, 641, 442, 244]}, "c": {"300 K": [733, 534, 337, 146], "600 K": [808, 610, 412, 217], "900 K": [853, 654, 456, 260]}}, "conductivity_over_relaxation_time_1e18_per_ohm_m_s": {"300 K": [0.0098, 0.098, 0.97, 8.9], "600 K": [0.007, 0.07, 0.69, 6.5], "900 K": [0.0053, 0.053, 0.53, 5.0]}, "conductivity_over_relaxation_time_by_axis_1e18_per_ohm_m_s": {"a": {"300 K": [0.005, 0.05, 0.5, 4.4], "600 K": [0.0036, 0.036, 0.36, 3.4], "900 K": [0.0029, 0.029, 0.29, 2.7]}, "b": {"300 K": [0.017, 0.17, 1.7, 16], "600 K": [0.013, 0.13, 1.2, 12], "900 K": [0.0093, 0.093, 0.92, 8.7]}, "c": {"300 K": [0.0072, 0.072, 0.71, 6.2], "600 K": [0.0049, 0.049, 0.48, 4.5], "900 K": [0.0037, 0.037, 0.37, 3.5]}}, "fermi_level_below_the_valence_band_top_eV": {"300 K": [-0.16, -0.1, -0.04, 0.03], "600 K": [-0.38, -0.26, -0.14, -0.01], "900 K": [-0.62, -0.44, -0.26, -0.08]}, "conductivity_mass_in_electron_masses": {"300 K": [2.9, 2.9, 2.9, 3.2], "600 K": [4.0, 4.0, 4.1, 4.3], "900 K": [5.3, 5.3, 5.3, 5.6]}, "seebeck_mass_in_electron_masses": {"300 K": [7.0, 7.0, 7.0, 6.5], "600 K": [5.8, 5.8, 5.8, 5.5], "900 K": [5.1, 5.1, 5.1, 5.0]}, "highest_power_factor_over_relaxation_time_1e10_W_per_m_K2_s": {"300 K": 22, "600 K": 30, "900 K": 32}, "doping_at_that_power_factor_per_cm3": {"300 K": 8e+20, "600 K": 1e+21, "900 K": 1e+21}, "seebeck_coefficient_at_that_power_factor_microvolt_per_K": {"300 K": 175, "600 K": 216, "900 K": 252}, "gap_of_these_bands_eV": 5.08}, "ground_state": {"method": "r²SCAN", "program": "dft", "energy_above_hull_meV_per_atom": 0, "magnetic_order": "none"}, "notes_on_the_results": {"notes": ["The bands are r²SCAN's, corrected by a fit to HSE06's own levels at 38 k-points. Near the edges the fit misses a point that is left out of it by about 5 meV, on average.", "The bands have a gap of 5.08 eV, against a gap of 4.00 eV in r²SCAN with spin–orbit coupling.", "Within 0.3 eV of their top, the valence bands have maxima at the zone-boundary point k = (0, 0.5, 0.5) (one valley, shared by 2 bands), at the zone-boundary point k = (0.5, 0, 0) (one valley, shared by 2 bands, 0.01 eV lower), at a point near k = (0, 0.2, 0.5) (2 valleys, 0.17 eV lower), at the zone-boundary point k = (0.5, 0.5, 0.5) (one valley, 0.18 eV lower) and further off at other points. Here k is in the reciprocal axes of the conventional cell. Valleys with a barrier of under 15 meV between them count as one. Where two bands cross, the interpolation can make the crossing look like a valley.", "The sums count the calculated bands' states within 1.2 eV of the band edges, with BoltzTraP2's limit on the Fermi function's argument (fd._FD_XMAX) set to 60. For the second set, our script finds the mean squared velocity at each energy in bins of 0.005 meV, on up to eight randomly shifted k-meshes.", "BoltzTraP2 interpolated the bands from 337 k-points that symmetry leaves distinct, and misses further points near the edges by about 2 meV. The crystal's lattice planes lie up to 10.5 Å apart, so each k-point near a band edge was put on a line of 12 across the zone, at right angles to those planes. As a check, the sums were repeated with lines of half as many, and with a Fourier series that is smoother from one line to the next, each time with other random shifts. That changes the given tables of Seebeck coefficients and conductivities by 5% or less, with a coefficient's size taken as at least 86 μV/K and at most 500.", "The highest power factor is sought among the dopings of 10¹⁷ to 10²¹ per cm³ that give the coefficient the carriers' own sign, and leave the Fermi level within 0.5 eV of the gap. At 600 and 900 K it is still rising at one of those limits."]}, "run_times": {"this_property": ["r²SCAN+SOC single point with band energies, 6 runs (28 atoms, 36 k-points): from 8 s (bands at 4 k-points) to 65 s (bands at 77 k-points) on 16 vCPUs, summing to 3.2 min.", "Gaussian-process model of a hybrid's correction to the bands, 3 runs: 1 to 2 s each on 4 vCPUs (AMD EPYC), summing to 5 s.", "HSE06+SOC single point with band energies, 4 runs (28 atoms, 18 k-points, light settings): from 1.9 min (bands at 9 k-points) to 3.4 min (bands at 6 k-points) on 32 vCPUs (Intel Xeon), summing to 11 min.", "r²SCAN+SOC single point with band energies, 3 runs (28 atoms, 36 k-points, bands at 65 k-points): 1.8 to 4.2 min each on 16 vCPUs (Intel Xeon), summing to 8.8 min.", "BoltzTraP2, band interpolation and Boltzmann transport, 3 runs (28 atoms, 18 bands): from 20 s (223 irreducible k-points) to 23 s (337 irreducible k-points) on 4 vCPUs (AMD EPYC), summing to 63 s.", "BoltzTraP2, band interpolation and search for valleys (28 atoms, 18 bands, 148 irreducible k-points): 3 s on 4 vCPUs (AMD EPYC).", "Together these used 9.1 vCPU-hours."]}}